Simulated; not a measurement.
{"formula": "CaEuPb2", "space_group": "P4/mmm", "property": "Mössbauer parameters", "of": {"nucleus": "151Eu"}, "method": {"name": "r²SCAN", "program": "dft", "known_error": "In our tests its isomer shifts missed 26 measured ones by 1.3 mm/s on average, of a range of 14."}, "notes": ["The parameters are for atoms at rest. Velocities are for the γ ray of 21.54 keV. The coupling is eQVzz, for the ground level's tabulated quadrupole moment Q of +903 mb (Stone, IAEA, INDC(NDS)-0833, 2021).", "The isomer shift is against EuF₃, from the density at the nucleus by a straight line that is fitted to the measured shifts of 26 sites. It spreads the shifts of Eu(II) about half as widely again as they are measured. For Eu(III) it has held only in oxides and a fluoride. Beside Cl and Br, r²SCAN left that ion partly divalent, and its shift 4 mm/s too low. We haven't compared this nucleus's calculated couplings with measured ones.", "Spin–orbit coupling is left out, which can move the gradients at and beside Eu and Pb. In our tests it moved some heavy elements' by next to nothing, and Bi's in Bi₂Se₃ by over half.", "The gradients are those of the magnetic state, whose order, uneven filling of the orbitals or slight distortion can give a site a gradient or an asymmetry that the structure's symmetry forbids.", "In a metal, Eu that is really trivalent or of intermediate valence can come out too nearly divalent, with a shift that is several mm/s too low.", "The remaining notes are on the crystal's structure and ground state.", "r²SCAN puts Eu's filled 4f levels too high, which narrows the gap of a compound of divalent Eu or closes it, and its volume can be 5% too small.", "r²SCAN can choose the wrong magnetic order in a metal."], "structure": {"cell": {"a": 5.128, "c": 4.619}, "sites": [["Ca", "1a", 0, 0, 0], ["Eu", "1c", 0.5, 0.5, 0], ["Pb", "2e", 0, 0.5, 0.5]], "relaxed_in": "r²SCAN", "starting_structure": "a calculated one from the Alexandria database"}, "values": {"sites": {"Eu": {"isomer_shift_mm_per_s": -9.3, "quadrupole_coupling_mm_per_s": -8.27, "Vzz_1e21_V_per_m2": -6.58, "asymmetry": 0, "Vzz_axis": "along c"}}}, "ground_state": {"method": "r²SCAN", "program": "dft", "energy_above_hull_meV_per_atom": 2, "magnetic_order": "antiferromagnetic"}, "notes_on_the_results": {"notes": ["No hyperfine field is given, since in our tests at Eu and Gd its contact part was 3 to 8 times the whole measured field."]}, "run_times": {"this_property": ["r²SCAN single point with electric field gradients, 2 runs (8 atoms, spin-polarised): 29 s (810 k-points) and 46 s (1,536 k-points) on 16 vCPUs (Intel Xeon)."]}}